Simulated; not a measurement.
{"formula": "BaPt5Ga2", "space_group": "Immm", "property": "optical response and colour of a metal", "method": {"name": "r²SCAN", "program": "dft", "known_error": "In our tests on 21 metals, its reflectance near 633 nm missed the measured one by 4 percentage points in the median, but by 19 to 28 in copper, TiN and AuAl₂, and in an earlier test by 38 in VN."}, "notes": ["The spectrum is that of independent particles, without local fields or spin–orbit coupling. The free electrons' damping isn't calculated, but taken as 0.1 eV. The transitions between bands are smeared by 0.1 eV, and their lifetimes, which would smooth peaks and dips, are left out.", "A reflectance is a flat surface's at normal incidence, and the colour is that of its mirror reflection in daylight. They and ε are means over polarisations. The film is free-standing and has that mean ε, and the sunlight is AM1.5G. The sphere is far smaller than the wavelength, and a value for a range is a mean over photon energy.", "The lowest plasmon is taken as the first energy at which ε₁ rises through zero with an ε₂ under 2, or under 5 if that zero is sharp. The strongest peak of energy loss can lie far higher. Over 8 eV ε₁ often grazes zero, so the plasmon can be many eV wide, and another zero could have counted. Its energy hasn't been tested against measurement."], "structure": {"cell": {"a": 4.015, "b": 7.209, "c": 10.157}, "sites": [["Ba", "2a", 0, 0, 0], ["Pt", "2d", 0.5, 0, 0.5], ["Pt", "8l", 0, 0.1927, 0.3507], ["Ga", "4j", 0.5, 0, 0.2597]], "relaxed_in": "r²SCAN", "starting_structure": "a calculated one from the Alexandria database"}, "values": {"unscreened_plasma_energy_of_free_electrons_eV": 4.18, "least_unscreened_plasma_energy_over_polarisations_eV": 3.56, "polarisation_of_plasmon_and_onset": "along b", "lowest_plasmon_eV": 23.15, "interband_onset_eV": null, "reflectance_percent": {"450 nm": 60, "550 nm": 59, "633 nm": 59, "650 nm": 59}, "permittivity_at_633_nm": {"ε1": 0.29, "ε2": 28}, "interband_ε2": {"0.5 eV": 28, "0.75 eV": 31, "1 eV": 26, "1.25 eV": 26, "1.5 eV": 30, "2 eV": 27, "3 eV": 13, "5 eV": 5.3}, "colour_CIELAB": {"L*": 81, "a*": 0, "b*": -1, "C*": 1}, "sunlight_absorbed_by_an_opaque_piece_percent": 41, "daylight_through_a_10_nm_film_percent": 17, "width_of_hyperbolic_range_eV": 0.0, "absorption_of_a_small_sphere_in_water_um2_per_um3": {"400 to 700 nm": 13, "700 to 1350 nm": 4.4}, "mean_interband_ε2_from_800_to_2500_nm": 28}, "ground_state": {"method": "r²SCAN", "program": "dft", "energy_above_hull_meV_per_atom": 53, "magnetic_order": "none"}, "notes_on_the_results": {"notes": ["The free electrons' plasma energy is 4.18 eV (4.4 along a, 4.5 along b and 3.6 along c). The plasmon is given for light polarised along b, where the crystal conducts best. That polarisation's ε₁ first rises through zero at 1.11 eV, but with an ε₂ of 20 that is too damped to count as a plasmon. The lowest zero that is sharp, or has little loss, is the plasmon at 23.15 eV.", "Up to 8 eV, the mean ε₂ of the transitions between bands has local peaks of 31 at 0.7 eV and 30 at 1.6 eV. For light polarised along b, the ε₂ of the transitions between bands is already over 1 at 0.3 eV, the lowest energy that is looked at, so no onset is given. A clear window, in which it stays under 1 just above the plasmon, is looked for only where the plasmon lies under 5 eV.", "At 633 nm, by axis, ε is 1.1 + 26i along a, 0.18 + 33i along b and −0.46 + 26i along c. Depending on the polarisation, it reflects 57% along a, 61% along b and 58% along c, a contrast of 4 points.", "The absorption of a small sphere of it in water has no strong, clear peak between 0.5 and 5 eV, but rises to 76 μm² per μm³ by 5 eV. The sphere's plasmon needs ε₁ near −3.5 and a small ε₂.", "From 5.25 eV to 6.03 eV, ε₁ is negative for one polarisation and positive for another, and that is the widest of several such stretches. But to count as hyperbolic it has to be larger in size than ε₂ in both, and no such range is 0.05 eV wide. Within that stretch it comes nearest at 5.65 eV, where ε is −0.63 + 4.4i along a, 0.75 + 5.1i along b and 0.38 + 3.9i along c."]}, "run_times": {"this_property": ["r²SCAN single point with independent-particle optics (8 atoms, 432 k-points, 216-point k-mesh for the optics, 139 bands, k·p interpolation between the k-points): 2.0 min on 4 vCPUs (AMD EPYC)."]}}